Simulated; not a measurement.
{"formula": "TeSe2", "space_group": "P1", "property": "piezoelectric response", "method": {"name": "r²SCAN+rVV10, from the Berry phases and stresses of strained cells, the Born charges and the vibrations at Γ, at 0 K, with the response to a field in r²SCAN", "program": "dft", "known_error": "In our tests of r²SCAN on three crystals like wurtzite, d₃₃ was 2 to 20% from the measured one, and a soft crystal's coefficients, or those whose electrons' and atoms' parts largely cancel, can be much further off."}, "notes": ["The coefficients are the independent ones of one domain, in Voigt's notation, with x along a and y in the plane of a and b. e is for a held strain, and d for a free crystal. Both change sign in the inverted crystal.", "The values leave out spin–orbit coupling.", "The remaining notes are on the crystal's structure and ground state.", "Without spin–orbit coupling, a narrow gap in r²SCAN+rVV10 of a compound of Sb, Te, Hg or Tl can be too wide as well as too narrow."], "values": {"largest_longitudinal_e_C_per_m2": 1.0, "largest_longitudinal_d_pC_per_N": 83.8, "largest_shear_d_pC_per_N": 173, "size_of_hydrostatic_d_pC_per_N": 12.9, "largest_longitudinal_g_mV_m_per_N": 313, "largest_thickness_coupling_k2_percent": 16.9, "largest_shear_thickness_coupling_k2_percent": 42.6, "largest_clamped_film_e31f_C_per_m2": 1.3, "largest_harvesting_figure_GPa": 7.4, "e_C_per_m2": {"e11": 0.99, "e12": 0.3, "e13": -0.72, "e14": -0.13, "e15": -0.07, "e16": 0.04, "e21": 0.1, "e22": 0.02, "e23": -0.11, "e24": -0.12, "e25": 0.01, "e26": 0.06, "e31": -0.14, "e32": -0.19, "e33": -0.33, "e34": -0.09, "e35": -0.65, "e36": 0.16}, "d_pC_per_N": {"d11": 80.7, "d12": 11.3, "d13": -94.2, "d14": 57.8, "d15": -4.0, "d16": -0.7, "d21": 5.3, "d22": 1.5, "d23": -8.2, "d24": 0.1, "d25": 6.5, "d26": 4.7, "d31": -1.4, "d32": 0.1, "d33": -11.3, "d34": -5.1, "d35": -133, "d36": -40.8}}, "structure": {"cell": {"a": 4.347, "b": 5.297, "c": 7.586, "alpha": 90.43, "beta": 90.72, "gamma": 90.34}, "sites": [["Te", "1a", 0, 0, 0], ["Te", "1a", 0.4134, 0.6482, 0.1375], ["Se", "1a", 0.3912, 0.3296, 0.8771], ["Se", "1a", 0.5907, 0.9794, 0.5094], ["Se", "1a", 0.9226, 0.6515, 0.6199], ["Se", "1a", 0.9254, 0.3112, 0.4011]], "relaxed_in": "r²SCAN+rVV10", "starting_structure": "a calculated one from the Alexandria database"}, "ground_state": {"method": "r²SCAN+rVV10", "program": "dft", "energy_above_hull_meV_per_atom": 21, "magnetic_order": "none"}, "notes_on_the_results": {"notes": ["Elastic constants, with the atoms free and no field: C₁₁ = 27.5, C₁₂ = 21.4, C₁₃ = 9.8, C₂₂ = 72.9, C₂₃ = 24.2, C₃₃ = 23.9, C₄₄ = 24.1, C₅₅ = 7.7 and C₆₆ = 25.4 GPa, among others.", "The longitudinal e is largest in size along (x, y, z) = (1.00, 0.08, −0.04), at +1.00 C/m². Of that, +0.35 comes from the electrons with the atoms held, and +0.65 from the atoms' shifts.", "A plate's most nearly longitudinal thickness vibration has a coupling k² of up to 16.9%, with the plate's normal along (x, y, z) = (1.00, −0.01, −0.05). Along it, the static permittivity with the cell held is 20.2, and the stiffness against stretching is 27 GPa. A shear thickness vibration's k² is up to 42.6%, with the normal along (x, y, z) = (0.82, −0.25, 0.51). Its motion is along (x, y, z) = (−0.48, 0.03, 0.88), with an e of 0.76 C/m² in size and a stiffness at zero field of 4.7 GPa. The static permittivity along that normal is 18.7.", "In a film that its substrate holds in the plane, the transverse coefficient e₃₁,f, which is the charge on its faces for a stretch in the plane, is up to 1.30 C/m² in size, with the film's normal along (x, y, z) = (−0.65, −0.48, 0.58). With that normal, e₃₁,f is −1.30 C/m² for a stretch along (x, y, z) = (0.75, −0.55, 0.38), against −0.08 for one across that. Of the −1.30, −0.51 comes from the electrons with the atoms held, and −0.79 from the atoms' shifts. The harvesting figure e₃₁,f²/ε is up to 7.4 GPa, with the normal along (x, y, z) = (−0.62, −0.44, 0.64), where e₃₁,f is 1.28 C/m² in size and the film's relative permittivity is 24.9.", "In size, the largest longitudinal d is 83.8 pC/N, along (x, y, z) = (0.48, 0.00, 0.87). The largest voltage coefficient g of a plate with electrodes on its faces, which is d over the free crystal's permittivity, both along its normal, is 313 mV m/N, along (x, y, z) = (0.45, −0.06, 0.89). The largest shear coefficient of any cut is 173 pC/N in size, with the field along (x, y, z) = (0.85, −0.12, 0.51), and the shear in a plane that contains the field. The hydrostatic coefficient, which is the polarisation that an equal pressure on all sides gives, is 12.9 pC/N in size.", "The remaining notes are on the crystal's structure and ground state.", "The crystal lies 21 meV per atom above another structure of this formula, one from the Materials Project in space group C2."]}, "run_times": {"this_property": ["r²SCAN+rVV10 finite-difference Γ-point phonons with their ground state (6 atoms, 224 k-points): 5.7 min on 16 vCPUs (Intel Xeon).", "r²SCAN DFPT permittivity and Born charges with their ground state (6 atoms, 224 k-points, 630-point k-mesh for the density and further k-points of its own for the field's response): 2.1 min on 16 vCPUs (Intel Xeon).", "r²SCAN+rVV10 single point with Berry-phase polarisation, 13 runs (6 atoms, 594 k-points): 21 to 40 s each on 16 vCPUs, summing to 6.3 min.", "Together these used 3.8 vCPU-hours."]}}